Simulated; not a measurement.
{"formula": "GeI2", "space_group": "R-3m", "property": "Bader charges", "method": {"name": "r²SCAN+rVV10, with Bader's analysis of the density", "program": "our DFT code", "known_error": "In our tests on over 100 crystals, our DFT code's and VASP's mean charges of an element differed by 0.01 e in the median, and by about 0.3 e at most, in perchlorates, where our DFT code's match a calculation with all the electrons."}, "notes": ["A Bader charge is not an oxidation state: in a salt it's usually smaller, and in an alloy it also counts how the atoms share the space.", "Our own script averages the atoms' charges, and gives any maximum of the density on a bond between two like atoms of a non-metal or metalloid to those atoms.", "The values leave out spin–orbit coupling.", "The remaining notes are on the crystal's structure and ground state.", "The gap of a halide in r²SCAN+rVV10 is typically 25 to 35% too narrow, by our tests.", "With spin–orbit coupling a gap in r²SCAN+rVV10 is usually too narrow, so it needn't be nearer the real one than the gap without."], "values": {"mean_charges_e": {"Ge": 0.75, "I": -0.37}, "mean_basin_volumes_Å3": {"Ge": 19.2, "I": 43.9}}, "structure": {"cell": {"a": 4.22, "c": 20.839}, "sites": [["Ge", "3a", 0, 0, 0], ["I", "6c", 0, 0, 0.2494]], "relaxed_in": "r²SCAN+rVV10", "starting_structure": "a calculated one from the Materials Project"}, "ground_state": {"method": "r²SCAN+rVV10", "program": "our DFT code", "energy_above_hull_meV_per_atom": 0, "magnetic_order": "none"}, "notes_on_the_results": {"notes": ["The remaining notes are on the crystal's structure and ground state.", "The crystal's relaxation began in space group P-3m1 with 9 atoms in the primitive cell, and ended within 0.03 Å of the higher symmetry of space group R-3m."]}, "run_times": {"this_property": ["Our DFT code, r²SCAN+rVV10 single point with Bader charges (3 atoms, 392 k-points): 8 s on 4 vCPUs (AMD EPYC)."]}}